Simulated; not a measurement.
{"formula": "Na2CuAlP2", "space_group": "Ibam", "property": "effective masses", "method": {"name": "r²SCAN without spin–orbit coupling or phonons, as the bare bands' conductivity masses, averaged over each edge's carriers at 300 K", "program": "The DFT code and BoltzTraP2 26.3.1", "known_error": "In our tests against HSE06 with spin–orbit coupling, r²SCAN's mean masses were 8% off for the electrons of 12 semiconductors and 13% off for the holes of nine, which were mostly too light."}, "notes": ["A carrier's mass is the harmonic mean over directions.", "The distance to the next band is the least at one k-point, among the states within 0.1 eV of the edge.", "Coordinates of k are in the reciprocal axes of the conventional cell.", "The remaining notes are on the crystal's structure and ground state.", "The gap in r²SCAN is typically 20 to 30% too narrow, by our tests."], "structure": {"cell": {"a": 5.48, "b": 13.667, "c": 5.753}, "sites": [["Na", "8j", 0.2295, 0.1781, 0], ["Cu", "4a", 0, 0, 0.25], ["Al", "4b", 0.5, 0, 0.25], ["P", "8j", 0.2373, 0.3968, 0]], "relaxed_in": "r²SCAN", "starting_structure": "a calculated one from the Alexandria database"}, "values": {"electron_mass_mₑ": 0.69, "electron_masses_by_direction_mₑ": {"along c": 0.61, "along a": 0.68, "along b": 0.82}, "electron_density_of_states_mass_mₑ": 1.1, "effective_density_of_conduction_states_at_300_K_per_cm3": 2.9e+19, "conduction_bottom_at": "near k = (0, 1, 0.2)", "distance_to_the_next_conduction_band_eV": 0.31, "hole_mass_mₑ": 0.54, "hole_masses_by_direction_mₑ": {"along c": 0.32, "along a": 0.46, "along b": 4.8}, "hole_density_of_states_mass_mₑ": 0.78, "effective_density_of_valence_states_at_300_K_per_cm3": 1.7e+19, "valence_top_at": "Γ", "distance_to_the_next_valence_band_eV": 0.31}, "ground_state": {"method": "r²SCAN", "program": "dft", "energy_above_hull_meV_per_atom": 0, "magnetic_order": "none"}, "run_times": {"this_property": ["r²SCAN single point with band energies (12 atoms, 48 k-points, bands at 50 k-points): 12 s on 4 vCPUs (AMD EPYC).", "r²SCAN single point with band energies, 5 runs (12 atoms, 48 k-points): from 8 s (bands at 232 k-points) to 13 s (bands at 320 k-points) on 16 vCPUs, summing to 52 s.", "BoltzTraP2, band interpolation and Boltzmann transport (12 atoms, 6 bands, 760 irreducible k-points): 24 s on 4 vCPUs (Intel Xeon).", "Together these used 16 vCPU-minutes."]}}